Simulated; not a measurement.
{"formula": "Ag2AlAsSe4", "space_group": "I-4", "property": "Bader charges", "method": {"name": "r²SCAN+rVV10, with Bader's analysis of the density", "program": "our DFT code", "known_error": "In our tests on over 100 crystals, our DFT code's and VASP's mean charges of an element differed by 0.01 e in the median, and by about 0.3 e at most, in perchlorates, where our DFT code's match a calculation with all the electrons."}, "notes": ["A Bader charge is not an oxidation state: in a salt it's usually smaller, and in an alloy it also counts how the atoms share the space.", "Our own script averages the atoms' charges, and gives any maximum of the density on a bond between two like atoms of a non-metal or metalloid to those atoms.", "The remaining notes are on the crystal's structure and ground state.", "r²SCAN+rVV10 puts Cu's and Ag's filled d levels too high, so such a compound's gap is typically 0.6 to 1.1 eV too narrow, and can close."], "structure": {"cell": {"a": 6.054, "c": 11.308}, "sites": [["Ag", "2a", 0, 0, 0], ["Ag", "2c", 0, 0.5, 0.25], ["Al", "2b", 0, 0, 0.5], ["As", "2d", 0, 0.5, 0.75], ["Se", "8g", 0.2304, 0.2342, 0.618]], "relaxed_in": "r²SCAN+rVV10", "starting_structure": "a calculated one from the Alexandria database"}, "values": {"mean_charges_e": {"Ag": 0.34, "Al": 2.21, "As": 0.65, "Se": -0.88}, "mean_basin_volumes_Å3": {"Ag": 23.6, "Al": 6.5, "As": 22.6, "Se": 32.8}}, "ground_state": {"method": "r²SCAN+rVV10", "program": "our DFT code", "energy_above_hull_meV_per_atom": 127, "magnetic_order": "none"}, "run_times": {"this_property": ["Our DFT code, r²SCAN+rVV10 single point with Bader charges (8 atoms, 200 k-points): 34 s on 4 vCPUs (AMD EPYC)."]}}